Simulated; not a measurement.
{"formula": "CaCr2S4", "space_group": "Imma", "property": "orbital make-up of the electronic states", "method": {"name": "r²SCAN, with Löwdin's projections of the states", "program": "our DFT code", "known_error": "In our tests on 61 crystals, our DFT code and VASP agreed within 0.05 eV on a centre and 1 point on a share nine times in ten, but another choice of orbitals often changes a share by 10 to 60% of itself, and typically moves a centre by 0.1 eV, or by 0.3 for an early metal's d and 0.7 for a metal's p."}, "notes": ["Our DFT code projects the states on free atoms' orbitals, made orthogonal by Löwdin's method, and our own script averages over energy, so counts and shares are approximate.", "A shell's centre is the mean energy of the middle 80% of its filled states, over all its element's atoms, and its marks are the means around their 10% and 90% points. Its count includes its share of the bonds, so a formally empty shell has one too.", "Energies are from the valence-band top, and states are counted down to −17 eV. A shell may have gaps between its marks, so its centre is a mean and needn't be a level. Weight in a distant band can pull a mark far out, and the centre too.", "The shares of the highest filled and the lowest empty state are means over any states that are degenerate with them. Those within 0.3 eV can differ, since a flatter band nearby can outweigh that state.", "The rest of the states lies in shells that aren't named, such as most elements' outer s, or in no orbital, as between the atoms. Most metals' empty p shells aren't projected on, so their neighbours' counts and shares take in part of that weight.", "The empty d shell of Ca is projected on for the shares, and not for the counts.", "The d shell of Ca is wide enough to take in part of the neighbours' states, so its weight in the filled states can be too high.", "The remaining notes are on the crystal's structure and ground state.", "r²SCAN can choose the wrong magnetic order, or give one to a crystal that really has none."], "caution": "The crystal's structure or ground state is in some doubt; see the notes after the results.", "structure": {"cell": {"a": 7.258, "b": 7.403, "c": 10.183}, "sites": [["Ca", "4a", 0, 0, 0], ["Cr", "4b", 0, 0, 0.5], ["Cr", "4c", 0.25, 0.25, 0.25], ["S", "8h", 0, 0.0277, 0.2642], ["S", "8i", 0.2209, 0.25, 0.4905]], "relaxed_in": "r²SCAN", "starting_structure": "a calculated one from the Alexandria database"}, "values": {"filled_shells": {"Cr 3d": {"electrons_per_atom": 4.7, "centre_eV": -2.13, "lower_mark_eV": -5.0, "upper_mark_eV": -0.7}, "S 3p": {"electrons_per_atom": 4.9, "centre_eV": -2.76, "lower_mark_eV": -4.5, "upper_mark_eV": -0.8}}, "shares_within_0.3_eV_of_the_valence_band_top_percent": {"S 3p": 69, "Cr 3d": 28, "Ca 3d": 1, "the rest": 2}, "shares_within_0.3_eV_of_the_conduction_band_bottom_percent": {"Cr 3d": 61, "S 3p": 19, "Ca 3d": 7, "the rest": 13}, "shares_of_the_highest_filled_state_percent": {"S 3p": 82, "Cr 3d": 15, "Ca 3d": 1, "the rest": 1}, "shares_of_the_lowest_empty_state_percent": {"Cr 3d": 73, "Ca 3d": 21, "the rest": 6}, "other_spins_edge_below_the_valence_band_top_eV": 0.13, "other_spins_edge_above_the_conduction_band_bottom_eV": 0.13, "top_and_bottom_have_opposite_spins": true}, "ground_state": {"method": "r²SCAN", "program": "our DFT code", "energy_above_hull_meV_per_atom": 51, "magnetic_order": "ferromagnetic"}, "notes_on_the_results": {"notes": ["The remaining notes are on the crystal's structure and ground state.", "The gap depends on the magnetic order: on the k-points of the final runs in r²SCAN, an order with opposed spins at +12.1 meV per Cr has a gap about 0.4 eV wider than the given order's.", "Without a U, the gap in r²SCAN of a compound with moments on an open d shell can be several times too narrow."]}, "run_times": {"this_property": ["Our DFT code, r²SCAN single point with density of states, 2 runs (14 atoms, 5×5×5 k-mesh, 10×10×10 k-mesh for the density of states, spin-polarised): 47 to 50 s each on 16 vCPUs (AMD EPYC).", "Of these, the runs added for the analysis of the shells (methods run: r²SCAN) used 13 vCPU-minutes.", "Of these, the runs added for the analysis of the band edges (methods run: r²SCAN) used 13 vCPU-minutes.", "A calculation may also rest on runs that weren't added for it."]}}